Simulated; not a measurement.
{"formula": "Sr2RuAuN", "space_group": "P4/mmm", "property": "electric field gradients and quadrupole couplings", "method": {"name": "r²SCAN", "program": "dft", "known_error": "These runs use's own PAW data, which differ from the ground state's."}, "notes": ["The gradients are for atoms at rest. Vzz is the tensor's principal value of largest size. A coupling is the size of eQVzz/h, for the isotope's tabulated quadrupole moment Q (Stone, IAEA, INDC(NDS)-0833, 2021).", "Spin–orbit coupling is left out, which can move the gradients at and beside Au. In our tests it moved some heavy elements' by next to nothing, and Bi's in Bi₂Se₃ by over half."], "caution": "Some of these results are doubtful; see the notes after them.", "values": {"sites": {"Sr": {"Vzz_1e21_V_per_m2": -9.53, "asymmetry": 0.32, "isotope": "87Sr", "quadrupole_coupling_size_MHz": 70.3, "highest_NQR_line_MHz": 11.6}, "Ru": {"Vzz_1e21_V_per_m2": -23.5, "asymmetry": 0.0, "isotope": "101Ru", "quadrupole_coupling_size_MHz": 261, "highest_NQR_line_MHz": 78.4}, "Au": {"Vzz_1e21_V_per_m2": 5.89, "asymmetry": 0.0, "Vzz_axis": "along c", "isotope": "197Au", "quadrupole_coupling_size_MHz": 77.9, "highest_NQR_line_MHz": 39.0}, "N": {"Vzz_1e21_V_per_m2": -5.94, "asymmetry": 0.0, "isotope": "14N", "quadrupole_coupling_size_MHz": 2.93, "highest_NQR_line_MHz": 2.2}}}, "structure": {"cell": {"a": 5.397, "c": 3.776}, "sites": [["Sr", "2e", 0, 0.5, 0.5], ["Ru", "1a", 0, 0, 0], ["Au", "1c", 0.5, 0.5, 0], ["N", "1b", 0, 0, 0.5]], "relaxed_in": "r²SCAN", "starting_structure": "a calculated one from the Alexandria database"}, "ground_state": {"method": "r²SCAN", "program": "dft", "energy_above_hull_meV_per_atom": 42, "magnetic_order": "none"}, "notes_on_the_results": {"notes": ["At Au, a coarser mesh of k-points changes the gradient by 17%.", "By Löwdin's projections in the DFT code, Au's d orbitals hold 9.73 electrons, and dxy + dx²−y² − (dxz + dyz)/2 − dz² is +0.01, with z along the axis of Vzz. These counts move charge from anions to cations, so they compare only between sites with like neighbours, and to about 0.03 electron. A positive imbalance makes Vzz more positive, but uneven p orbitals, which aren't counted, often outweigh it.", "The gradient at Au is less sure than the known error says. Those of linear gold(I) were 11 to 38% too small, and those of square-planar gold(III) up to 1.9 mm/s off, most of all where the measured one is near zero.", "At Sr, Ru and N, a coarser mesh of k-points may change the gradient by up to a quarter, or by 0.04 × 10²¹ V/m² where it is small."]}, "run_times": {"this_property": ["r²SCAN single point with electric field gradients (5 atoms, 3,564 k-points): 43 s on 4 vCPUs (Intel Xeon).", "r²SCAN single point with electric field gradients on a coarser k-mesh as a check (5 atoms, 1,764 k-points): 20 s on 4 vCPUs (Intel Xeon).", "r²SCAN single point (5 atoms, 784 k-points): 15 s on 4 vCPUs (AMD EPYC).", "Together these used 5.2 vCPU-minutes."]}}